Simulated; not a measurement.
{"formula": "ScRh2B2", "space_group": "I4/mmm", "property": "plasma frequency and Fermi velocity", "method": {"name": "r²SCAN", "program": "The DFT code and BoltzTraP2 26.3.1", "known_error": "In our tests on 28 metals, its plasma frequencies missed the measured ones by 13% in the median and were mostly too high, most of all in the magnets Fe and FeSn, at 1.7 and 2.6 times the measured."}, "notes": ["BoltzTraP2 interpolated the bands from 301 irreducible k-points. The sums over the Fermi surface are at 300 K, without spin–orbit coupling. The plasma frequency is Drude's, unscreened. All electrons are taken to have one mean free path λ, which isn't calculated. Correlations that make electrons heavier are left out."], "values": {"plasma_frequency_eV": 5.42, "rms_fermi_velocity_1e5_m_per_s": 6.09, "resistivity_times_mean_free_path_1e-16_ohm_m2": 10.9, "lowest_plasma_frequency_eV": 4.77, "highest_plasma_frequency_eV": 6.53, "resistivity_times_mean_free_path_along_best_axis_1e-16_ohm_m2": 7.65, "resistivity_times_mean_free_path_along_worst_axis_1e-16_ohm_m2": 13.9}, "structure": {"cell": {"a": 3.772, "c": 8.394}, "sites": [["Sc", "2a", 0, 0, 0], ["Rh", "4d", 0, 0.5, 0.25], ["B", "4e", 0, 0, 0.3872]], "relaxed_in": "r²SCAN", "starting_structure": "a calculated one from the Open Quantum Materials Database"}, "ground_state": {"method": "r²SCAN", "program": "dft", "energy_above_hull_meV_per_atom": 39, "magnetic_order": "none"}, "notes_on_the_results": {"notes": ["The plasma frequency is 4.77 eV in the ab plane and 6.53 along c, with a root mean square of 5.42. On their own k-mesh, these sums have 0.36 states per eV and atom at the Fermi level.", "The resistivity times λ is 13.9 × 10⁻¹⁶ Ω m² in the ab plane and 7.65 along c, with a harmonic mean of 10.9."]}, "run_times": {"this_property": ["r²SCAN single point with band energies, 3 runs (5 atoms, 864 k-points): from 7 s (bands at 114 k-points) to 16 s (bands at 320 k-points) on 4 vCPUs (AMD EPYC), summing to 32 s.", "BoltzTraP2, band interpolation and Boltzmann transport, 2 runs (5 atoms, 4 bands): 10 s (114 irreducible k-points) and 10 s (301 irreducible k-points) on 4 vCPUs (AMD EPYC).", "Together these used 3.5 vCPU-minutes."]}}